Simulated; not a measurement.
{"formula": "Rb6H4S", "space_group": "Cmcm", "property": "band gap", "method": {"name": "HSE06, without phonons or spin–orbit coupling, but for the values that name the coupling", "program": "dft", "known_error": "In our tests on 150 semiconductors to which it gave 1 to 4 eV, HSE06 missed the measured gap by 0.3 eV on average, and was up to about 1 eV too narrow in ionic ones."}, "notes": ["Coordinates of k are in the reciprocal axes of the conventional cell."], "values": {"band_gap_eV": 3.41, "gap_type": "direct", "valence_top_at": "Γ", "conduction_bottom_at": "Γ", "least_direct_gap_eV": 3.41, "band_gap_with_spin_orbit_eV": 3.41}, "structure": {"cell": {"a": 4.424, "b": 13.7, "c": 21.076}, "sites": [["Rb", "4a", 0, 0, 0], ["Rb", "4c", 0, 0.1711, 0.25], ["Rb", "8f", 0, 0.2688, 0.5884], ["Rb", "8f", 0, 0.4496, 0.1612], ["H", "8f", 0, 0.0928, 0.1241], ["H", "8f", 0, 0.3617, 0.0393], ["S", "4c", 0, 0.8369, 0.25]], "relaxed_in": "r²SCAN+rVV10", "starting_structure": "a calculated one from the Alexandria database"}, "ground_state": {"method": "r²SCAN+rVV10", "program": "dft", "energy_above_hull_meV_per_atom": 26, "band_gap_eV": 2.76, "magnetic_order": "none"}, "notes_on_the_results": {"notes": ["The valence bands are as high at the zone-boundary point k = (0, 1, 0), to within 0.01 eV.", "Spin–orbit coupling doesn't change the gap in r²SCAN on this structure, and so is taken not to change HSE06's."]}, "run_times": {"this_property": ["HSE06 single point with band energies (22 atoms, 20 k-points, bands at 5 k-points): 21 s on 32 vCPUs (Intel Xeon).", "r²SCAN single point (22 atoms, 20 k-points): 19 s on 4 vCPUs (Intel Xeon).", "r²SCAN single point (22 atoms, 96 k-points): 14 s on 16 vCPUs (Intel Xeon).", "r²SCAN single point with band energies, 2 runs (22 atoms, 20 k-points): 10 s (bands at 19 k-points) and 17 s (bands at 43 k-points) on 16 vCPUs (Intel Xeon).", "r²SCAN+SOC single point with band energies (22 atoms, 20 k-points, with a search for the band edges over many further k-points): 47 s on 16 vCPUs (Intel Xeon).", "Together these used 36 vCPU-minutes.", "Of these, the runs added for a study of the band edges with spin–orbit coupling (methods run: r²SCAN, r²SCAN+SOC) used 25 vCPU-minutes.", "A calculation may also rest on runs that weren't added for it."]}}